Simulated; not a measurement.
{"formula": "Ni3Bi2", "space_group": "Ibam", "property": "band gap", "method": {"name": "HSE06, without phonons or spin–orbit coupling", "program": "dft", "known_error": "In our tests HSE06 closed several narrow gaps, of up to 0.3 eV, and an optical one of 0.75 eV. A zero can also be false where the real crystal has a lower symmetry."}, "caution": "The crystal's structure or ground state is in some doubt; see the notes after the results.", "structure": {"cell": {"a": 5.933, "b": 14.883, "c": 4.448}, "sites": [["Ni", "4a", 0, 0, 0.25], ["Ni", "8j", 0.1495, 0.4486, 0], ["Bi", "8j", 0.2472, 0.139, 0]], "relaxed_in": "r²SCAN", "starting_structure": "a guess, made by putting other elements into a known structure and scaling its cell"}, "values": {"band_gap_eV": 0.0, "band_gap_with_spin_orbit_eV": null}, "ground_state": {"method": "r²SCAN", "program": "dft", "energy_above_hull_meV_per_atom": 110, "band_gap_eV": 0.0, "band_gap_with_spin_orbit_eV": 0.0, "magnetic_order": "none"}, "notes_on_the_results": {"notes": ["HSE06 with spin–orbit coupling wasn't run, since so plain a metal would have no gap with it either.", "The remaining notes are on the crystal's structure and ground state.", "The crystal's relaxation moved far from the starting structure."]}, "run_times": {"this_property": ["HSE06 single point with band energies (10 atoms, 72 k-points, bands at 6 k-points): 34 s on 16 vCPUs (AMD EPYC)."]}}